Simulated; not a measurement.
{"formula": "CoNiAs", "space_group": "Amm2", "property": "band gap", "method": {"name": "HSE06, without phonons or spin–orbit coupling", "program": "dft", "known_error": "In our tests HSE06 closed several narrow gaps, of up to 0.3 eV, and an optical one of 0.75 eV. A zero can also be false where the real crystal has a lower symmetry."}, "notes": ["The run keeps the crystal's symmetry, so it could miss a gap that needs orbitals or charges to order.", "The remaining notes are on the crystal's structure and ground state.", "r²SCAN puts the magnetic metals Cr, Fe and Co too low in energy beside many of their compounds, so one that has been made can seem unstable, most of all where that element is among its competing phases.", "r²SCAN can give a metal moments that are too large, or that the real one lacks, and can choose the wrong order."], "caution": "The crystal's structure or ground state is in some doubt; see the notes after the results.", "values": {"band_gap_eV": 0.0}, "structure": {"cell": {"a": 3.513, "b": 10.291, "c": 6.077}, "sites": [["Co", "2a", 0, 0, 0], ["Co", "4d", 0, 0.2081, 0.4222], ["Ni", "2b", 0.5, 0, 0.3502], ["Ni", "4e", 0.5, 0.126, 0.7366], ["As", "2a", 0, 0, 0.6028], ["As", "4e", 0.5, 0.1673, 0.1099]], "relaxed_in": "r²SCAN", "starting_structure": "a calculated one from the Materials Project"}, "ground_state": {"method": "r²SCAN", "program": "dft", "energy_above_hull_meV_per_atom": 112, "band_gap_eV": 0.0, "magnetic_order": "antiferromagnetic"}, "notes_on_the_results": {"notes": ["The remaining notes are on the crystal's structure and ground state.", "The crystal's relaxation began in space group P-62m with 9 atoms in the primitive cell, and didn't keep that symmetry.", "Another structure of this formula, one from OQMD in space group P4/nmm, lies 40 meV per atom below the crystal."]}, "run_times": {"this_property": ["HSE06 single point with band energies (18 atoms, 75 k-points, bands at 7 k-points, spin-polarised): 51 min on 16 vCPUs (AMD EPYC).", "HSE06 single point (18 atoms, 75 k-points, spin-polarised): 41 min on 16 vCPUs (AMD EPYC).", "Together these used 24 vCPU-hours."]}}